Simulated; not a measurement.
{"formula": "Rb3K3SrI8", "space_group": "R-3m", "property": "electric field gradients and quadrupole couplings", "method": {"name": "r²SCAN+rVV10", "program": "dft", "known_error": "In our tests on 74 crystals, 83 quadrupole couplings of various elements lay typically 10% from the measured ones, and within 25% four times in five, though small ones can be far off."}, "notes": ["The gradients are for atoms at rest. Vzz is the tensor's principal value of largest size. A coupling is the size of eQVzz/h, for the isotope's tabulated quadrupole moment Q (Stone, IAEA, INDC(NDS)-0833, 2021). A site's number counts its element's sites in the structure's order.", "Spin–orbit coupling is left out, which can move the gradients at and beside I. In our tests it moved some heavy elements' by next to nothing, and Bi's in Bi₂Se₃ by over half.", "The remaining notes are on the crystal's structure and ground state.", "The gap of a halide in r²SCAN+rVV10 is typically 25 to 35% too narrow, by our tests.", "With spin–orbit coupling a gap in r²SCAN+rVV10 is usually too narrow, so it needn't be nearer the real one than the gap without."], "values": {"sites": {"Rb": {"Vzz_1e21_V_per_m2": -1.25, "asymmetry": 0.56, "isotope": "87Rb", "quadrupole_coupling_size_MHz": 4.03, "highest_NQR_line_MHz": 2.12}, "K": {"Vzz_1e21_V_per_m2": 0.36, "asymmetry": 0.52, "isotope": "39K", "quadrupole_coupling_size_MHz": 0.519, "highest_NQR_line_MHz": 0.271}, "Sr": {"Vzz_1e21_V_per_m2": 0.31, "asymmetry": 0.0, "isotope": "87Sr", "quadrupole_coupling_size_MHz": 2.29, "highest_NQR_line_MHz": 0.382}, "I1": {"Vzz_1e21_V_per_m2": 0.95, "asymmetry": 0.0, "Vzz_axis": "along c", "isotope": "127I", "quadrupole_coupling_size_MHz": 15.8, "highest_NQR_line_MHz": 4.73}, "I2": {"Vzz_1e21_V_per_m2": 2.71, "asymmetry": 0.36, "Vzz_axis": "towards a neighbouring Sr", "isotope": "127I", "quadrupole_coupling_size_MHz": 45.1, "highest_NQR_line_MHz": 13.2}}}, "structure": {"cell": {"a": 9.978, "c": 25.168}, "sites": [["Rb", "9d", 0.5, 0, 0.5], ["K", "9e", 0.5, 0, 0], ["Sr", "3a", 0, 0, 0], ["I", "6c", 0, 0, 0.2542], ["I", "18h", 0.1568, 0.8432, 0.0746]], "relaxed_in": "r²SCAN+rVV10", "starting_structure": "a calculated one from the Alexandria database"}, "ground_state": {"method": "r²SCAN+rVV10", "program": "dft", "energy_above_hull_meV_per_atom": 13, "magnetic_order": "none"}, "notes_on_the_results": {"notes": ["By Löwdin's projections, I1's p orbital along the axis of Vzz holds 1.92 electrons, and the two across it 1.92 each on average; I2's p orbital along the axis of Vzz holds 1.86 electrons, and the two across it 1.89 each on average. These counts move charge from anions to cations, so they compare only between sites with like neighbours, and to about 0.03 electron. In our tests an imbalance of under 0.2 electron followed the gradient poorly."]}, "run_times": {"this_property": ["r²SCAN+rVV10 single point with electric field gradients (15 atoms, 4×4×4 k-mesh): 50 s on 4 vCPUs (Intel Xeon).", "r²SCAN+rVV10 single point (15 atoms, 4×4×4 k-mesh): 68 s on 4 vCPUs (Intel Xeon).", "Together these used 7.9 vCPU-minutes."]}}